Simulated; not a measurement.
{"formula": "Fr2KYCl6", "space_group": "Fm-3m", "property": "electric field gradients and quadrupole couplings", "method": {"name": "r²SCAN+rVV10", "program": "dft", "known_error": "In our tests on 74 crystals, 83 quadrupole couplings of various elements lay typically 10% from the measured ones, and within 25% four times in five, though small ones can be far off."}, "notes": ["The gradients are for atoms at rest. Vzz is the tensor's principal value of largest size. A coupling is the size of eQVzz/h, for the isotope's tabulated quadrupole moment Q (Stone, IAEA, INDC(NDS)-0833, 2021).", "The values leave out spin–orbit coupling.", "The remaining notes are on the crystal's structure and ground state.", "Nearly all the compounds of Fr from which the hull is built are copies of like elements' compounds, so a missing competing phase is likelier than usual.", "The gap of a halide in r²SCAN+rVV10 is typically 25 to 35% too narrow, by our tests."], "structure": {"cell": {"a": 11.109}, "sites": [["Fr", "8c", 0.25, 0.25, 0.25], ["K", "4a", 0, 0, 0], ["Y", "4b", 0.5, 0.5, 0.5], ["Cl", "24e", 0.2644, 0, 0]], "relaxed_in": "r²SCAN+rVV10", "starting_structure": "a guess, made by putting other elements into another crystal's structure, with its cell estimated from like compounds, by learned potentials and a fit to DFT's volumes"}, "values": {"sites": {"Fr": {"Vzz_1e21_V_per_m2": 0.0}, "K": {"Vzz_1e21_V_per_m2": 0.0}, "Y": {"Vzz_1e21_V_per_m2": 0.0}, "Cl": {"Vzz_1e21_V_per_m2": 2.3, "asymmetry": 0.0, "Vzz_axis": "along ⟨100⟩ (towards a neighbouring Y)", "isotope": "35Cl", "quadrupole_coupling_size_MHz": 4.53, "highest_NQR_line_MHz": 2.27}}}, "ground_state": {"method": "r²SCAN+rVV10", "program": "dft", "energy_above_hull_meV_per_atom": 0, "magnetic_order": "none"}, "notes_on_the_results": {"notes": ["Among the atoms of Cl, Vzz lies along 3 different directions.", "By Löwdin's projections, Cl's p orbital along the axis of Vzz holds 1.83 electrons, and the two across it 1.91 each on average. These counts move charge from anions to cations, so they compare only between sites with like neighbours, and to about 0.03 electron. In our tests an imbalance of under 0.2 electron followed the gradient poorly."]}, "run_times": {"this_property": ["r²SCAN+rVV10 single point with electric field gradients (10 atoms, 5×5×5 k-mesh): 21 s on 4 vCPUs (Intel Xeon).", "r²SCAN+rVV10 single point (10 atoms, 5×5×5 k-mesh): 57 s on 4 vCPUs (Intel Xeon).", "Together these used 5.2 vCPU-minutes."]}}